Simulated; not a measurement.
{"formula": "ScIr2In", "space_group": "P4/mmm", "property": "phonon-limited electrical resistivity", "method": {"name": "Harmonic phonons and their coupling to the electrons by linear response in r²SCAN, without spin–orbit coupling, and then the Boltzmann equation, whose result our own script scales to the converged plasma energy", "program": "dft", "known_error": "In our tests it gave 0.35 to 1.6 times the measured resistivities of 37 compounds, and typically 0.85 times."}, "notes": ["The mesh of phonons stands for a supercell 11 Å wide. The electrons' smearing of 0.4 eV, with which the phonons were calculated, can hide a weak charge-density wave. For the sums over the Fermi surface, the phonons and their coupling were interpolated onto a much denser mesh.", "The resistivity that is given without an axis is the inverse of the conductivity's mean over directions, the mean free path is a mean too, and the plasma energy a root mean square.", "Spin–orbit coupling is left out, which may matter with Ir.", "In our tests on 20 superconductors, λ in r²SCAN was typically 1.5 times the value inferred from experiment."], "structure": {"cell": {"a": 4.336, "c": 3.512}, "sites": [["Sc", "1a", 0, 0, 0], ["Ir", "2e", 0, 0.5, 0.5], ["In", "1c", 0.5, 0.5, 0]], "relaxed_in": "r²SCAN", "starting_structure": "a calculated one from the Open Quantum Materials Database"}, "values": {"resistivity_300K_microohm_cm": 10, "resistivity_by_axis_300K_microohm_cm": {"a": 12, "c": 8.1}, "resistivity_rise_300K_percent_per_K": 0.35, "resistivity_77K_microohm_cm": 1.9, "resistivity_of_8nm_wire_along_best_of_three_axes_300K_microohm_cm": 20, "current_weighted_mean_free_path_300K_nm": 33, "drude_lifetime_300K_fs": 43, "electronic_thermal_conductivity_by_wiedemann_franz_300K_W_per_m_K": 71, "plasma_energy_eV": 3.3, "plasma_energy_by_axis_eV": {"a": 3.0, "c": 3.9}, "root_mean_square_fermi_speed_1e6_m_per_s": 0.6, "states_of_both_spins_at_fermi_level_per_eV_per_atom": 0.19, "electron_phonon_coupling_lambda": 0.1, "transport_electron_phonon_coupling": 0.11, "phonon_energy_below_which_half_of_the_transport_coupling_lies_meV": 12, "phonon_energy_below_which_half_of_the_resistivity_at_77K_lies_meV": 12}, "ground_state": {"method": "r²SCAN", "program": "dft", "energy_above_hull_meV_per_atom": 0, "magnetic_order": "none"}, "notes_on_the_results": {"notes": ["In μΩ cm, the resistivity is 1207 times the transport coupling, λ_tr, over the square of the plasma energy in eV, times 0.97 for how fully 300 K excites the phonons, and times 0.92 for the rest: the current favours the states that scatter least, and the bands change within kT of the Fermi level. The rise with temperature and the value at 77 K are by Ziman's formula, which at 77 K lay 10 to 80% above the full Boltzmann equation in our tests.", "The wire is a square one along c, the best of three directions at right angles, whose walls scatter every electron diffusely. Wires in other directions may differ: in our two tests on cubic metals, they gave up to 7% more in NiAl, and about twice as much in ReO₃.", "The mean free path isn't scaled to the converged plasma energy, and its convergence with the mesh for the Fermi surface wasn't checked. With an eighth of the points on the mesh for the Fermi surface, the resistivity comes out 2% lower, and changes by up to 3% along single directions, and the wire's differs by 1%. The full mesh's density of states is within 3% of the converged one. The phonons' own mesh wasn't refined."]}, "run_times": {"this_property": ["r²SCAN single point (4 atoms, 128 k-points): 5 s on 4 vCPUs (Intel Xeon).", "r²SCAN relaxation (4 atoms, 588 k-points, 5 steps): 13 s on 4 vCPUs (Intel Xeon).", "r²SCAN relaxation (4 atoms, 3,146 k-points, 5 steps): 8 s on 16 vCPUs (AMD EPYC).", "r²SCAN DFPT electron–phonon coupling with its ground state, Boltzmann resistivity and Eliashberg equations (4 atoms, 432 k-points, 16-point q-mesh, 8,192-point fine k- and q-mesh): 12 min on 16 vCPUs (Intel Xeon).", "Together these used 3.2 vCPU-hours."]}}